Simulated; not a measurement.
{"formula": "K3YSc2S6", "space_group": "C2/m", "property": "effective masses", "method": {"name": "r²SCAN without spin–orbit coupling or phonons, as the bare bands' conductivity masses, averaged over each edge's carriers at 300 K", "program": "The DFT code and BoltzTraP2 26.3.1", "known_error": "In our tests against HSE06 with spin–orbit coupling, r²SCAN's mean masses were 8% off for the electrons of 12 semiconductors and 13% off for the holes of nine, which were mostly too light."}, "notes": ["A carrier's mass is the harmonic mean over directions.", "The distance to the next band is the least at one k-point, among the states within 0.1 eV of the edge.", "Coordinates of k are in the reciprocal axes of the conventional cell.", "The remaining notes are on the crystal's structure and ground state.", "The gap in r²SCAN is typically 20 to 30% too narrow, by our tests."], "values": {"electron_mass_mₑ": 0.75, "electron_masses_by_direction_mₑ": {"along b": 0.64, "at 4° from a": 0.67, "at 4° from the normal to the ab plane": 1.1}, "electron_density_of_states_mass_mₑ": 1.7, "effective_density_of_conduction_states_at_300_K_per_cm3": 5.6e+19, "conduction_bottom_at": "zone-boundary point k = (0, 1, 0)", "distance_to_the_next_conduction_band_eV": 0.24, "hole_mass_mₑ": 0.82, "hole_masses_by_direction_mₑ": {"along a": 0.58, "along b": 0.58, "normal to the ab plane": 4.7}, "hole_density_of_states_mass_mₑ": 1.6, "effective_density_of_valence_states_at_300_K_per_cm3": 5.2e+19, "valence_top_at": "Γ", "distance_to_the_next_valence_band_eV": 0.0}, "structure": {"cell": {"a": 6.754, "b": 11.7, "c": 7.62, "beta": 107.21}, "sites": [["K", "2a", 0, 0, 0], ["K", "4g", 0, 0.3355, 0], ["Y", "2d", 0, 0.5, 0.5], ["Sc", "4h", 0, 0.1669, 0.5], ["S", "4i", 0.2195, 0, 0.6958], ["S", "8j", 0.2384, 0.3271, 0.6963]], "relaxed_in": "r²SCAN", "starting_structure": "a calculated one from the Alexandria database"}, "ground_state": {"method": "r²SCAN", "program": "dft", "energy_above_hull_meV_per_atom": 8, "magnetic_order": "none"}, "notes_on_the_results": {"notes": ["Two bands meet at the valence top, to within 5 meV."]}, "run_times": {"this_property": ["r²SCAN single point with band energies, 6 runs (12 atoms, 40 k-points): from 7 s (bands at 320 k-points) to 19 s (bands at 297 k-points) on 16 vCPUs, summing to 70 s.", "BoltzTraP2, band interpolation and Boltzmann transport (12 atoms, 6 bands, 682 irreducible k-points): 27 s on 4 vCPUs (AMD EPYC).", "Together these used 20 vCPU-minutes."]}}